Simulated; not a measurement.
{"material": "amorphous SiO₂/largely crystalline HfO₂ with an oxide layer of 75% Pm and 25% Sn", "family": "dipole layers between amorphous silica and largely crystalline hafnia", "design": {"dopant": "Sn", "codopant": "Pm", "share": 75}, "added_cations_1e14_per_cm2": {"Pm": 5.44, "Sn": 1.81}, "method": "Learned potentials made this structure. NEP89 quenched the two films, and PET-MAD relaxed them, and then, with every mass set to 25 u, melted the middle of the stack at 5000 K, held it at 3200 K for 4.5 ps, cooled it to 1400 K in 9 ps and then to 100 K, and relaxed it. r²SCAN in our DFT code at 500 eV (PAW, Γ point, dipole correction) then relaxed it for up to 12 steps, towards 0.12 eV/Å. Atoms tagged 0 stayed where the potentials put them, and those tagged 2 moved as one body. The undoped stacks' and crystalline oxides' values were calculated beforehand in our DFT code, with the same PAW files. A threshold shift is the vacuum step of a blank, which is the same stack with a layer of HfO₂, less this stack's. The learned potential is poor for open 4f shells, so it melted La in place of Pm, and only the DFT relaxation tells the two apart. There Pm is trivalent, with its 4f electrons held in the core, so their levels are left out of the gap.", "check_against_measurements": "This method missed its check: for six elements, differences between mean shifts were 0.32 V off, where 0.25 was allowed and predicting no change gives 0.44. That supports a large change's direction, and not its size. The other quantities are unchecked. No measured shift was compared for Pm. No measured shift was compared for Sn.", "limits": "There is no silicon channel, gate metal or fixed charge, and the layer was put at the interface by hand. The potentials have no explicit long-range electrostatics. PET-MAD's energies favour large dipoles more than r²SCAN's do, so it probably exaggerates differences between layers. The slab's free faces can set its gap. The melt's height is fixed by an assumed volume for each oxide, which the added thickness mostly repeats.", "note": "This is one small glass. Its step scatters from glass to glass by 0.6 to 1.2 V, depending on the layer, so only the mean of many is a prediction. A state's shares are as our DFT code divides it among the atoms, and another division would give other shares.", "caution": "Some of these results are doubtful; see the notes after them.", "zero_of_the_shifts": "The blank only adds HfO₂ to HfO₂, which should shift nothing, yet its vacuum step lies 0.26 ± 0.05 V from that of the stack with no layer, for an unknown cause. So the zero of these shifts is unsure by about that much, and those from the blank were mostly more negative than the measured ones.", "threshold_shift_of_all_cells_V": {"mean": -0.425, "standard_error": 0.08, "cells": 123, "mean_from_the_stack_with_no_layer": -0.168}, "r2SCAN": {"vacuum_step_hafnia_less_silica_eV": -0.022, "slab_gap_eV": 2.607, "highest_filled_state_shares": {"O": 0.95, "Si": 0.0, "Hf": 0.05, "Sn": 0.0, "Pm": 0.0}, "lowest_empty_state_shares": {"O": 0.58, "Si": 0.04, "Hf": 0.01, "Sn": 0.31, "Pm": 0.07}, "threshold_shift_V": -0.725, "largest_force_left_eV_per_angstrom": 0.889, "dopants": {"Pm": {"effective_coordination_number": 4.98, "oxygen_bond_angstrom": 2.36, "share_of_its_oxygens_on_Si": 0.5, "share_of_its_oxygens_on_Hf": 0.5}, "Sn": {"effective_coordination_number": 4.86, "oxygen_bond_angstrom": 2.032, "share_of_its_oxygens_on_Si": 0.67, "share_of_its_oxygens_on_Hf": 0.0}}, "Si_O_Si_bridges": 39, "oxygens_on_one_Si": 18, "O_O_bonds": 0}, "structure_from_the_learned_potentials": {"cell_angstrom": [10.5, 10.5, 29.0], "elements": "O Si Si O Si Si O O O O O O O O Si Si O Si O O Si O Si O O O O O O O O O Si Si Si Si O Si O O O O O O O O O Si Si Si O O Si O Si Si Si O O Si O Si O O O O O O O O Si O O O O Hf O Hf Hf O O Hf O O Hf O O O O O O O O O Hf O O O O Hf Hf O Hf Hf Hf O O Hf O Hf O O Hf Hf Hf O Hf O Hf Hf O Hf O O O O O O O O O O O O Hf O O Hf O O Hf Hf O O O O O Sn O Pm O Pm Pm O O O O O O Pm Pm O O Pm Sn", "tags": "001111010100100111101010100001111000001110011111100001000101111000001001212112212111211222221112121212211222212222211212111111122121111222211212111111111111111111111", "positions_angstrom": [[3.792, 8.636, 7.461], [7.759, 6.128, 5.728], [8.569, 1.074, 8.471], [8.548, 0.631, 12.405], [10.216, 8.928, 8.552], [1.766, 9.514, 10.781], [2.529, 9.743, 5.532], [3.948, 5.012, 9.62], [0.84, 8.974, 7.335], [9.631, 7.422, 8.698], [9.82, 1.981, 7.864], [0.315, 0.647, 5.844], [0.371, 9.537, 9.884], [5.934, 2.507, 5.438], [5.158, 8.145, 8.202], [8.466, 1.124, 13.966], [9.427, 6.678, 11.758], [3.175, 1.08, 8.901], [5.663, 6.525, 17.671], [5.305, 6.587, 7.82], [6.232, 3.651, 16.439], [7.894, 6.068, 7.339], [5.982, 7.712, 11.196], [7.062, 10.428, 5.392], [8.762, 5.083, 9.645], [6.581, 5.103, 5.28], [7.075, 1.338, 7.59], [5.059, 8.904, 5.155], [7.426, 7.683, 5.319], [5.264, 8.211, 9.81], [2.145, 7.973, 10.991], [5.595, 3.041, 9.905], [8.272, 5.693, 11.07], [0.003, 4.905, 5.867], [1.467, 10.311, 6.617], [2.9, 5.617, 5.661], [6.392, 8.9, 7.46], [5.436, 4.038, 5.745], [4.845, 2.843, 16.231], [4.86, 7.35, 12.306], [7.755, 1.601, 9.743], [0.161, 3.307, 5.714], [8.515, 2.015, 5.541], [6.822, 6.34, 10.885], [6.156, 9.037, 18.308], [8.989, 10.024, 8.272], [2.949, 2.467, 9.792], [9.927, 5.367, 12.697], [6.008, 1.592, 9.26], [7.073, 1.446, 5.971], [10.377, 5.223, 7.466], [4.625, 1.343, 8.169], [3.629, 8.592, 5.825], [7.0, 8.784, 11.828], [6.535, 8.962, 5.821], [9.963, 1.967, 6.244], [4.356, 5.309, 8.085], [3.834, 3.88, 11.884], [9.2, 5.596, 5.146], [4.104, 3.515, 10.376], [2.896, 10.35, 9.916], [6.09, 6.585, 16.049], [5.644, 0.506, 10.426], [1.372, 5.433, 5.193], [4.016, 4.548, 5.074], [2.956, 5.472, 7.287], [5.168, 4.098, 7.361], [2.117, 0.875, 7.69], [8.555, 4.512, 12.194], [3.246, 7.139, 5.253], [9.157, 5.873, 8.319], [0.748, 4.679, 12.103], [4.258, 7.421, 23.926], [4.576, 6.596, 20.065], [0.761, 10.235, 23.881], [6.278, 10.387, 19.903], [4.301, 9.492, 20.141], [0.76, 3.615, 22.391], [4.261, 8.867, 22.404], [9.583, 3.512, 18.383], [6.012, 5.03, 21.909], [4.23, 2.832, 18.38], [8.702, 5.833, 17.591], [0.821, 10.198, 17.974], [4.259, 3.614, 22.393], [0.323, 6.428, 19.088], [0.649, 9.033, 20.252], [6.012, 10.28, 21.919], [0.759, 4.981, 23.866], [7.758, 10.235, 23.88], [7.762, 4.982, 23.866], [2.51, 5.029, 21.91], [5.943, 1.294, 18.425], [9.441, 2.379, 14.209], [2.228, 10.236, 19.735], [7.757, 2.177, 23.922], [0.642, 1.16, 19.996], [7.757, 7.422, 23.925], [4.646, 10.22, 12.977], [6.009, 6.277, 23.496], [7.796, 7.486, 18.212], [4.258, 2.175, 23.924], [0.76, 8.869, 22.406], [0.677, 8.011, 17.986], [1.111, 2.768, 18.769], [2.51, 2.5, 22.109], [9.51, 7.754, 22.114], [7.76, 8.868, 22.405], [9.508, 10.281, 21.924], [5.969, 5.184, 19.872], [6.009, 7.754, 22.113], [2.509, 10.281, 21.922], [9.509, 6.276, 23.496], [9.508, 1.034, 23.505], [2.509, 6.277, 23.496], [0.545, 7.724, 16.107], [9.515, 5.136, 19.723], [0.76, 2.177, 23.921], [9.545, 10.33, 19.69], [6.009, 1.03, 23.503], [0.62, 3.93, 20.29], [0.002, 0.61, 16.405], [9.268, 8.774, 18.181], [2.634, 3.879, 18.102], [7.696, 3.832, 20.214], [7.65, 6.376, 19.882], [7.569, 2.734, 16.436], [9.509, 2.502, 22.11], [4.264, 10.233, 23.878], [2.941, 1.381, 18.798], [4.261, 4.981, 23.866], [4.617, 3.624, 20.169], [2.634, 8.512, 18.405], [7.803, 9.105, 20.253], [4.462, 7.926, 18.725], [9.51, 5.029, 21.909], [6.008, 2.502, 22.11], [7.758, 3.616, 22.392], [2.51, 7.755, 22.114], [7.902, 1.134, 20.162], [7.798, 2.462, 18.657], [2.51, 1.032, 23.504], [7.221, 7.75, 16.121], [0.76, 7.421, 23.925], [10.022, 5.778, 14.231], [0.655, 2.416, 16.721], [8.889, 0.857, 17.876], [4.324, 8.474, 13.996], [1.382, 10.347, 12.134], [0.484, 2.15, 12.144], [1.342, 10.449, 15.102], [6.676, 10.383, 16.312], [3.266, 1.225, 14.555], [1.878, 2.494, 13.637], [6.147, 3.951, 18.09], [6.585, 5.04, 15.674], [4.869, 6.89, 15.088], [2.52, 7.723, 13.77], [6.797, 1.09, 14.082], [0.445, 8.519, 14.025], [9.564, 4.307, 16.0], [8.921, 10.479, 15.095], [4.663, 9.705, 15.596], [2.797, 6.037, 11.954], [6.49, 0.159, 12.169]]}, "structure_after_r2SCAN": {"cell_angstrom": [10.5, 10.5, 29.0], "elements": "O Si Si O Si Si O O O O O O O O Si Si O Si O O Si O Si O O O O O O O O O Si Si Si Si O Si O O O O O O O O O Si Si Si O O Si O Si Si Si O O Si O Si O O O O O O O O Si O O O O Hf O Hf Hf O O Hf O O Hf O O O O O O O O O Hf O O O O Hf Hf O Hf Hf Hf O O Hf O Hf O O Hf Hf Hf O Hf O Hf Hf O Hf O O O O O O O O O O O O Hf O O Hf O O Hf Hf O O O O O Sn O Pm O Pm Pm O O O O O O Pm Pm O O Pm Sn", "tags": "001111010100100111101010100001111000001110011111100001000101111000001001212112212111211222221112121212211222212222211212111111122121111222211212111111111111111111111", "positions_angstrom": [[3.792, 8.636, 7.461], [7.759, 6.128, 5.728], [8.554, 1.098, 8.482], [8.589, 0.395, 12.108], [10.194, 8.939, 8.531], [1.754, 9.54, 10.74], [2.529, 9.743, 5.532], [3.922, 4.994, 9.615], [0.84, 8.974, 7.335], [9.612, 7.439, 8.672], [9.82, 1.981, 7.864], [0.315, 0.647, 5.844], [0.386, 9.529, 9.844], [5.934, 2.507, 5.438], [5.158, 8.145, 8.202], [8.811, 0.826, 13.663], [9.505, 6.587, 11.943], [3.189, 1.027, 8.881], [6.054, 6.063, 17.302], [5.305, 6.587, 7.82], [6.656, 3.214, 16.237], [7.894, 6.068, 7.339], [6.015, 7.595, 11.147], [7.062, 10.428, 5.392], [8.884, 5.1, 9.679], [6.581, 5.103, 5.28], [7.075, 1.338, 7.59], [5.059, 8.904, 5.155], [7.426, 7.683, 5.319], [5.301, 8.187, 9.796], [1.977, 8.016, 11.226], [5.514, 3.013, 9.965], [8.373, 5.657, 11.125], [0.003, 4.905, 5.867], [1.467, 10.311, 6.617], [2.9, 5.617, 5.661], [6.392, 8.9, 7.46], [5.436, 4.038, 5.745], [5.29, 2.332, 16.096], [4.827, 7.202, 12.154], [7.716, 1.665, 9.725], [0.161, 3.307, 5.714], [8.515, 2.015, 5.541], [6.918, 6.274, 10.833], [6.689, 8.495, 18.085], [8.976, 10.045, 8.279], [2.89, 2.382, 9.799], [9.98, 5.171, 12.775], [5.999, 1.582, 9.313], [7.073, 1.446, 5.971], [10.377, 5.223, 7.466], [4.625, 1.343, 8.169], [3.629, 8.592, 5.825], [6.986, 8.632, 11.871], [6.535, 8.962, 5.821], [9.963, 1.967, 6.244], [4.356, 5.309, 8.085], [3.557, 3.793, 11.829], [9.2, 5.596, 5.146], [4.012, 3.484, 10.348], [2.946, 10.242, 9.851], [6.425, 6.128, 15.684], [5.661, 0.459, 10.446], [1.372, 5.433, 5.193], [4.016, 4.548, 5.074], [2.956, 5.472, 7.287], [5.168, 4.098, 7.361], [2.117, 0.875, 7.69], [8.592, 4.424, 12.181], [3.246, 7.139, 5.253], [9.157, 5.873, 8.319], [0.845, 4.655, 12.055], [4.73, 6.839, 23.731], [5.084, 6.064, 19.775], [1.233, 9.653, 23.686], [6.759, 9.814, 19.692], [4.774, 8.92, 19.922], [1.232, 3.033, 22.196], [4.733, 8.285, 22.209], [10.047, 2.904, 18.178], [6.485, 4.448, 21.714], [4.7, 2.255, 18.222], [9.051, 5.139, 17.105], [1.228, 9.638, 17.935], [4.732, 3.032, 22.198], [0.68, 5.782, 18.574], [1.124, 8.39, 20.054], [6.484, 9.698, 21.724], [1.232, 4.398, 23.671], [8.23, 9.652, 23.685], [8.234, 4.4, 23.671], [2.983, 4.447, 21.715], [6.416, 0.745, 18.19], [9.814, 2.093, 13.813], [2.695, 9.643, 19.567], [8.23, 1.595, 23.727], [1.116, 0.567, 19.877], [8.23, 6.839, 23.729], [4.745, 10.09, 13.039], [6.481, 5.695, 23.301], [8.269, 6.765, 17.766], [4.73, 1.593, 23.729], [1.232, 8.286, 22.211], [1.094, 7.522, 17.725], [1.56, 2.101, 18.562], [2.983, 1.918, 21.914], [9.982, 7.172, 21.919], [8.232, 8.286, 22.21], [9.981, 9.698, 21.729], [6.445, 4.634, 19.7], [6.481, 7.172, 21.918], [2.982, 9.699, 21.726], [9.981, 5.693, 23.301], [9.98, 0.451, 23.31], [2.982, 5.694, 23.301], [0.616, 8.07, 15.886], [10.005, 4.508, 19.52], [1.232, 1.595, 23.725], [9.989, 9.716, 19.53], [6.482, 0.447, 23.308], [1.094, 3.35, 20.067], [0.428, -0.231, 16.226], [9.677, 8.105, 18.13], [3.064, 3.22, 17.863], [8.182, 3.262, 20.001], [8.127, 5.796, 19.527], [8.025, 2.327, 16.217], [9.981, 1.92, 21.915], [4.736, 9.651, 23.683], [3.428, 0.757, 18.588], [4.733, 4.398, 23.671], [5.077, 3.064, 19.986], [3.077, 7.933, 18.132], [8.257, 8.592, 20.142], [4.945, 7.416, 18.455], [9.983, 4.447, 21.713], [6.48, 1.919, 21.914], [8.231, 3.034, 22.196], [2.983, 7.173, 21.919], [8.393, 0.588, 19.92], [8.243, 1.893, 18.419], [2.982, 0.449, 23.308], [7.586, 7.289, 15.754], [1.232, 6.839, 23.73], [10.195, 5.26, 14.333], [1.032, 1.632, 16.595], [9.214, 0.178, 17.561], [4.527, 8.212, 13.99], [1.435, 10.455, 12.048], [1.337, 2.3, 12.295], [1.877, 10.118, 14.825], [7.22, 9.803, 16.123], [3.69, 0.903, 14.75], [2.406, 2.498, 14.062], [6.586, 3.466, 17.894], [6.814, 4.553, 15.349], [5.211, 6.493, 14.741], [2.727, 7.392, 13.804], [7.161, 0.757, 14.077], [0.824, 8.515, 13.605], [10.088, 3.518, 15.801], [9.398, 10.127, 14.676], [5.074, 9.307, 15.575], [2.817, 6.021, 11.992], [6.571, 0.026, 12.161]]}, "notes_on_the_results": {"known_limit": "Where our DFT code holds a lanthanide's 4f shell in the core, it uses pslibrary's PAW files with an added f projector. That projector was set by agreement with VASP, so a repeat in VASP isn't wholly independent. "}, "run_times": ["melt and quench of 2 cells with the learned potential PET-MAD, 64 runs (165 atoms): 2,199 to 6,314 s each on 4 vCPUs (AMD EPYC, Intel Xeon).", "r²SCAN relaxation in our DFT code, 126 runs (165 atoms): 157 to 1,215 s each on 16 vCPUs (AMD EPYC, Intel Xeon).", "HSE06 single point in our DFT code, 4 runs (165 atoms): 413 to 1,012 s each on 16 vCPUs (AMD EPYC, Intel Xeon)."]}